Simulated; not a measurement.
{"formula": "Ce3BiO4Cl4", "space_group": "Pmm2", "property": "orbital make-up of the electronic states", "method": {"name": "r²SCAN+U (U = 1 eV on Ce), with Löwdin's projections of the states", "program": "dft", "known_error": "We haven't tested it with a U on an f shell, and without a U another choice of orbitals often changes a share by 10 to 60% of itself, and typically moves a centre by 0.1 eV, or by 0.3 for an early metal's d and 0.7 for a metal's p."}, "notes": ["The DFT code projects the states on free atoms' orbitals, made orthogonal by Löwdin's method, and our own script averages over energy, so counts and shares are approximate.", "A shell's centre is the mean energy of the middle 80% of its filled states, over all its element's atoms, and its marks are the means around their 10% and 90% points. Its count includes its share of the bonds, so a formally empty shell has one too.", "What a shell has below the lowest energy that is counted, as in the 2s bands of N, O and F, is left out, so its count can be short.", "Energies are from the valence-band top, and states are counted down to −12 eV, or −17 for Bi 6s. A shell may have gaps between its marks, so its centre is a mean and needn't be a level. Weight in a distant band can pull a mark far out, and the centre too.", "The U lowers the filled states of the shell that it acts on and raises the empty ones, so these figures depend on its size.", "The shares of the highest filled and the lowest empty state are means over any states that are degenerate with them. Those within 0.3 eV can differ, since a flatter band nearby can outweigh that state.", "The rest of the states lies in shells that aren't named, such as most elements' outer s, or in no orbital, as between the atoms. Most metals' empty p shells aren't projected on, so their neighbours' counts and shares take in part of that weight.", "The d shell of Ce is wide enough to take in part of the neighbours' states, so its weight in the filled states can be too high.", "These states are calculated without spin–orbit coupling, which would split Bi 6p and Ce 4f.", "The remaining notes are on the crystal's structure and ground state.", "In our tests on UO₂, CeO₂ and CeF₃, the gap in r²SCAN+U was about 1 to 3 eV too narrow (against the measured gaps in Chen and Kaltsoyannis, J. Phys. Chem. C 126, 11426, 2022; Lukens et al., Chemical Science, 2023; and Itoh et al., Journal of Luminescence, 2009).", "With spin–orbit coupling a gap in r²SCAN+U is usually too narrow, so it needn't be nearer the real one than the gap without.", "r²SCAN+U can choose the wrong magnetic order, or give one to a crystal that really has none."], "caution": "The crystal's structure or ground state is in some doubt; see the notes after the results.", "values": {"filled_shells": {"Ce 5d": {"electrons_per_atom": 1.2, "centre_eV": -4.58, "lower_mark_eV": -5.9, "upper_mark_eV": -3.4}, "Ce 4f": {"electrons_per_atom": 1.2, "centre_eV": -0.4, "lower_mark_eV": -3.5, "upper_mark_eV": 0.0}, "Bi 6s": {"electrons_per_atom": 1.8, "centre_eV": -10.08, "lower_mark_eV": -11.7, "upper_mark_eV": -3.1}, "Bi 6p": {"electrons_per_atom": 1.3, "centre_eV": -5.33, "lower_mark_eV": -6.2, "upper_mark_eV": -3.1}, "O 2p": {"electrons_per_atom": 4.8, "centre_eV": -3.96, "lower_mark_eV": -5.7, "upper_mark_eV": -2.9}, "Cl 3p": {"electrons_per_atom": 5.5, "centre_eV": -4.15, "lower_mark_eV": -5.5, "upper_mark_eV": -3.0}}, "shares_within_0.3_eV_of_the_valence_band_top_percent": {"Ce 4f": 97, "Ce 5d": 1, "O 2p": 1}, "shares_within_0.3_eV_of_the_conduction_band_bottom_percent": {"Ce 4f": 85, "Ce 5d": 11, "Bi 6p": 1, "Cl 3p": 1, "the rest": 2}, "shares_of_the_highest_filled_state_percent": {"Ce 4f": 93, "O 2p": 4, "Ce 5d": 2}, "shares_of_the_lowest_empty_state_percent": {"Ce 4f": 76, "Ce 5d": 20, "O 2p": 1, "the rest": 3}, "other_spins_edge_below_the_valence_band_top_eV": 2.39, "other_spins_edge_above_the_conduction_band_bottom_eV": 0.41, "top_and_bottom_have_opposite_spins": false}, "structure": {"cell": {"a": 4.022, "b": 8.081, "c": 7.061}, "sites": [["Ce", "1a", 0, 0, 0], ["Ce", "2h", 0.5, 0.2482, 0.3567], ["Bi", "1b", 0, 0.5, 0.0224], ["O", "1c", 0.5, 0, 0.1813], ["O", "1d", 0.5, 0.5, 0.1765], ["O", "2g", 0, 0.2572, 0.1771], ["Cl", "1a", 0, 0, 0.5337], ["Cl", "1b", 0, 0.5, 0.5338], ["Cl", "2h", 0.5, 0.2355, 0.8064]], "relaxed_in": "r²SCAN+U (U = 1 eV on Ce)", "starting_structure": "a calculated one, made by putting other elements into a structure from the Materials Project or the Crystallography Open Database and relaxing it with the learned potential PET-OMat"}, "ground_state": {"method": "r²SCAN+U", "program": "dft", "energy_above_hull_meV_per_atom": 0, "magnetic_order": "ferromagnetic", "kind_of_order_is_decided_in_this_method": false}, "notes_on_the_results": {"notes": ["The remaining notes are on the crystal's structure and ground state.", "The magnetic order is undecided, since the lowest states are too close to rank with confidence.", "The gap depends on the order: in r²SCAN+U and on the same k-points, another state, with opposed spins and no net moment, has a gap that is 0.10 eV wider.", "The electrons with a U may settle in several states, and this is the lowest that a search found in this cell."]}, "run_times": {"this_property": ["r²SCAN+U single point with density of states (12 atoms, 72 k-points, 784-point k-mesh for the density of states, spin-polarised): 60 s on 16 vCPUs (AMD EPYC)."]}}